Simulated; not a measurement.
{"material": "amorphous Zr₈₆Hf₁₄ oxide", "nominal_atomic_percent": {"Hf": 4.67, "O": 66.67, "Zr": 28.67}, "how_its_cells_were_made": "The learned potential PET-MAD-S 1.6 cooled 6 melts of about 100 atoms (starting temperature 3600 to 4100 K) at 83 to 240 K/ps, with its pressure corrected to DFT's, to 45% of their starting temperature, and then to 300 K in a few ps. VASP, in r²SCAN+rVV10 without spin, then relaxed each glass's atoms and volume at 0 K. Springs kept the hot anions from pairing. So fast a quench leaves more disorder than a real glass has, and the composition may really crystallise or unmix.", "cells": 6, "density": {"method": "The volume that VASP's r²SCAN+rVV10 gave after the learned potential's quench.", "known_error": "It was 4% from the measured density (root mean square) in 45 oxide glasses and dense films.", "g_per_cm3": 6.06}, "thermal_conductivity": {"method": "Calculated by the harmonic theory of Allen and Feldman, in r²SCAN+rVV10 without spin, by our plane-wave PAW DFT code. That relaxed each cell's atoms again at its volume, to 0.003 eV/Å, and found its force constants by perturbation theory, at 500 eV and Γ. They were interpolated to 4×4×4 wavevectors, with the long-ranged forces of the Born charges. A mode's diffusivity sums its couplings to the others by the heat flux, and we gave that sum's delta function a Gaussian's standard deviation of 1.1 to 1.2 meV, which is four spacings of the lower half of the modes. The modes have Bose–Einstein statistics, and the structure is frozen at every temperature. Anharmonicity, the long free paths of sound waves, any electrons' heat and a film's interfaces are left out.", "known_error": "It usually reads low, and it failed its check on films. For about 55 bulk oxide glasses at room temperature, it gave a median 0.8 of the measured value, and 0.65 to 1.1 for eight in ten. About a quarter of those were measured as diffusivities, which we multiplied by our own heat capacities. For 19 oxide and nitride films the median was 0.8 too, but that range was 0.5 to 1.6, and it predicted the changes between one laboratory's films no better than assuming none. In–Zn and In–Ga–Zn oxides read 0.45 to 0.75, and no oxide of Hf or Zr could be checked. Other temperatures are nearly unchecked, and the cold values can be much lower still, as Si₃N₄'s was at 100 K.", "numerical_tests": "In tests on three to fourteen oxide cells each, other k-points, a higher cutoff or HSE06 moved the value at 300 K by under 2%. Twice the atoms moved Al₂O₃'s by 2%, and SiO₂'s by −1 ± 8%. VASP's force constants, with our own sum, agreed within 3% in two cells.", "at_300_k_w_per_m_k": 0.999, "its_standard_error_over_the_cells": 0.02, "by_cell_at_300_k_w_per_m_k": {"1": 1.03, "2": 1.03, "3": 0.921, "4": 1.02, "5": 1.04, "6": 0.954}, "thermal_diffusivity_at_300_k_mm2_per_s": 0.393, "by_temperature_w_per_m_k": {"100 K": 0.466, "150 K": 0.673, "200 K": 0.822, "250 K": 0.926, "300 K": 0.999, "400 K": 1.09, "500 K": 1.14, "600 K": 1.17}}, "minimum_thermal_conductivity": {"method": "Cahill and Pohl's formula, for comparison, with the speeds of sound from Voigt's averages of VASP's r²SCAN+rVV10 elastic constants. For those a learned potential proposed how the ions follow a strain.", "known_error": "For about 75 oxides and nitrides, the value at 300 K was a median 1.0 times the measured one, and 0.7 to 1.6 for eight in ten. Such cells' Young's moduli average about a fifth under the measured ones, so the speeds are probably a tenth low.", "longitudinal_and_transverse_speeds_km_per_s": [5.73, 2.99], "at_300_k_w_per_m_k": 1.1, "at_high_temperature_w_per_m_k": 1.2}, "thermodynamics": {"method": "Our harmonic sums over the same r²SCAN+rVV10 modes of our DFT code, at constant volume.", "known_error": "They weren't checked against measurements. They leave out anharmonicity, expansion, the glass transition and the configurational entropy.", "heat_capacity_j_per_g_k": {"100 K": 0.161, "150 K": 0.254, "200 K": 0.327, "250 K": 0.381, "300 K": 0.419, "400 K": 0.468, "500 K": 0.495, "600 K": 0.511}, "vibrational_entropy_at_300_k_j_per_k_and_mole_of_atoms": 18.8, "zero_point_energy_mev_per_atom": 68.2}, "vibrations": {"method": "Our sums over the same harmonic r²SCAN+rVV10 modes and Allen–Feldman diffusivities of our DFT code, with the cells pooled. A participation ratio is 1 where all atoms share a mode's energy equally.", "known_error": "They weren't checked against measurements. In four cells of various glasses, VASP's wavenumbers agreed within about 5 cm⁻¹ (root mean square). So small a cell describes the lowest band poorly, and overstates a localised mode's participation ratio.", "columns": ["per cent of the modes", "their mean diffusivity in mm²/s", "per cent of the conductivity at 300 K", "their mean participation ratio at Γ", "per cent of the infrared intensity at Γ, by the Born charges of every cell"], "by_wavenumber_per_cm": {"0 to 50": [1.1, 1.184, 4.3, 0.17, 0.1], "50 to 100": [5.4, 0.61, 10.9, 0.24, 0.6], "100 to 150": [8.7, 0.483, 13.7, 0.29, 1.5], "150 to 200": [8.9, 0.455, 12.8, 0.36, 3.4], "200 to 250": [9.0, 0.398, 10.9, 0.42, 7.0], "250 to 300": [9.0, 0.358, 9.4, 0.44, 12.8], "300 to 350": [8.6, 0.331, 7.8, 0.44, 15.5], "350 to 400": [7.8, 0.335, 6.7, 0.43, 16.2], "400 to 450": [7.9, 0.339, 6.4, 0.4, 14.3], "450 to 500": [7.4, 0.322, 5.3, 0.37, 9.2], "500 to 550": [7.0, 0.295, 4.2, 0.34, 7.6], "550 to 600": [5.4, 0.277, 2.8, 0.31, 4.6], "600 to 650": [3.0, 0.242, 1.2, 0.28, 2.0], "650 to 700": [3.6, 0.293, 1.6, 0.31, 1.4], "700 to 750": [3.8, 0.265, 1.3, 0.24, 1.8], "750 to 800": [2.3, 0.193, 0.5, 0.14, 1.1], "800 to 850": [0.9, 0.108, 0.1, 0.06, 0.7], "850 to 900": [0.1, 0.077, 0.0, 0.02, 0.1]}}, "dielectric_response": {"method": "Perturbation theory in r²SCAN+rVV10 by our DFT code, on a shifted 2×2×2 mesh, with the ions' part from the harmonic modes at Γ. One soft mode can dominate that part in a cell, so these are medians over every cell.", "known_error": "These weren't themselves checked against measurements. In 356 oxide cells both constants were a median 2% above those of a method in VASP, whose static constant erred by about 25% against measured oxides. That one was 1.6 to 1.8 times too high for five of nine films with much La or Zr, and only 0.4 to 0.6 of the four highest measured constants, those of Nb₂O₅, SrTa₂O₆, LaLuO₃ and a bismuth borate.", "electronic_dielectric_constant": 4.74, "static_dielectric_constant": 23.3, "mean_born_charges_e": {"Hf": 5.11, "O": -2.58, "Zr": 5.18}}, "notes_on_the_results": {"remarks": ["1 of the 6 melts showed Bragg peaks at first, and ended amorphous only when cooled again, faster."]}, "run_times": ["r²SCAN+rVV10 relaxation, perturbation theory with a field and Allen–Feldman sums in our DFT code, 6 runs (99 to 102 atoms): 523 to 694 s each on 16 vCPUs (AMD EPYC)."]}